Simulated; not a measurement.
{"material": "LaScO₃/Ba₀.₅Sr₀.₅ZrO₃ on PrScO₃(001)", "family": "junctions of perovskite oxides", "design": {"substrate": "PrScO3", "face": "001", "first": "LaScO3", "second": "Ba0.5Sr0.5ZrO3"}, "junction": "LaScO₃/Ba₀.₅Sr₀.₅ZrO₃ on PrScO₃(001)", "structure": "perovskite", "substrate": "PrScO₃", "face": "(001)", "method": {"program": "dft", "version": "0.2.0 for most permittivities and relaxations of superlattices", "settings": "PAW at 520 eV. Each layer is relaxed in r²SCAN as a strained bulk crystal. Its band edges are those of a dielectric-dependent hybrid, which is PBE0 with its share of exact exchange set once to the inverse of the layer's electronic permittivity in r²SCAN. r²SCAN adds the shifts from a finer k-mesh and from spin–orbit coupling. The potentials at the atoms of an r²SCAN superlattice line up the two layers, whose middles are held while the interfaces relax, and the barriers are the mean of its two interfaces'."}, "check_against_measurements": {"summary": "The barrier for holes was compared with five measured junctions (Schafranek et al., 2011; Treske et al., 2015; Baniecki et al., 2017; Kim et al., 2019; Hoffmann et al., 2026), which are too few for a verdict. Two of the five are photoemission values that their authors think 0.3 and 0.4 eV too small, and two more junctions were left out since laboratories disagree. Its mean error was 0.58 eV in a value, more than the measured values' mean size of 0.34 eV, and 0.43 eV in a change between two junctions, which beats predicting no change (0.73 eV) only through one of the five. Two barriers calculated as 1.1 eV were measured as 0.16 and 0.30 eV, and one calculated as −0.54 eV as 0.15 eV. HSE06, which hadn't been chosen beforehand, did better on the same five, with 0.37 eV in a value and 0.16 eV in a change. The barrier for electrons did worse than predicting no change, with a mean error of 1.2 eV on six junctions, whose values were derived from valence offsets and gaps, or from tunnelling fits that their authors call underestimates (Kim et al., 2017 and 2019; Cho et al., 2021). Alloys and the gaps are unchecked.", "properties": {"barrier for holes": {"bar": "missed, with too few cases, an error in a change of 0.43 eV, against a bar of 0.35 and 0.73 for predicting no change, and an error in a value of 0.58 eV, against a bar of 0.17", "least_change_taken_as_resolved": "0.75 eV"}}, "failed": {"barrier for electrons": "an error in a change of 0.83 eV, against a bar of 0.13 and 0.27 for predicting no change"}}, "warnings": "An alloy is one small ordered cell, the interfaces are undoped, and the atoms don't vibrate. Whether a layer could be grown, or would relax its strain, separate or take another structure, is untested. Each bulk layer keeps a centre of inversion, so a ferroelectric is calculated unpolarised. The superlattice's free planes can polarise. In five junctions with a titanate, barring their moves in the plane changed the r²SCAN line-up by up to 0.05 eV. Relaxed in the DFT code's r²SCAN, eleven alloys' lattice constants lay from 0.1% below to 0.8% above the interpolated ones, so an alloy's strains can be out by that much. Two B cations in equal amounts are in rock-salt order, whose gap may be far from a random alloy's. The layers share an AO plane at one interface and a BO₂ plane at the other, and the barriers are the mean of the two. Those planes leave no charge even where the cations' valences differ, so any electron gas is left out.", "definitions": "The barrier for electrons is the second layer's conduction edge less the first's, and that for holes is the first's valence edge less the second's. Of the four methods, the last is the result, and the only one that the check against measurements speaks of. The substrate only sets the lattice in the plane. Strain is positive under tension, against a lattice that in an alloy is interpolated linearly between calculated ones.", "barriers_from_the_first_layer_into_the_second_eV": {"r²SCAN": {"electrons": -0.743, "holes": 0.385}, "HSE06": {"electrons": -1.115, "holes": 0.406}, "dielectric-dependent hybrid": {"electrons": -1.038, "holes": 0.479}, "that hybrid with spin–orbit coupling": {"electrons": -1.068, "holes": 0.486}}, "calculated_alignment": "staggered (type II)", "layers": [{"material": "LaScO₃", "is_an_ordered_model_of_an_alloy": false, "strains_along_the_cell_vectors_in_the_plane_percent": [-0.44, -0.44], "principal_strains_in_the_plane_percent": [-0.44, -0.44], "strain_along_the_growth_percent": 0.24, "mean_bonds_A": {"Sc–O": 2.1}, "mean_B_O_B_angles_degrees": {"in the plane": 149.2, "across the plane": 148.1}, "electronic_permittivity_r2scan": 4.64, "share_of_exact_exchange": 0.216, "orbitals_of_the_edges_r2scan": {"valence": {"O 2p": 0.96, "La 5p": 0.011, "La 5d": 0.019, "La 4f": 0.006}, "conduction": {"O 2p": 0.023, "Sc 3d": 0.63, "La 5d": 0.101, "La 4f": 0.246}}, "gap_eV": {"r²SCAN": 4.45, "HSE06": 5.788, "dielectric-dependent hybrid": 6.184, "that hybrid with spin–orbit coupling": 6.182}, "structure_before_relaxing_A": {"symbols": ["O", "O", "O", "O", "O", "O", "O", "O", "O", "O", "O", "O", "Sc", "Sc", "Sc", "Sc", "La", "La", "La", "La"], "cell": [[5.708, 0.0, 0.0], [0.0, 5.708, 0.0], [0.0, 0.0, 8.128286]], "positions": [[1.2843, 1.5697, -0.203224], [4.1383, 1.2843, 0.203224], [1.5697, 4.4237, -0.203224], [4.4237, 4.1383, 0.203224], [0.285376, 0.0, 2.032071], [2.568624, 2.854, 2.032071], [1.2843, 1.5697, 4.267367], [4.1383, 1.2843, 3.860918], [1.5697, 4.4237, 4.267367], [4.4237, 4.1383, 3.860918], [-0.285376, 0.0, 6.096214], [3.139376, 2.854, 6.096214], [0.0, 0.0, 0.0], [2.854, 2.854, 0.0], [0.0, 0.0, 4.064143], [2.854, 2.854, 4.064143], [2.854, 0.0, 2.032071], [0.0, 2.854, 2.032071], [2.854, 0.0, 6.096214], [0.0, 2.854, 6.096214]]}, "structure_after_relaxing_A": {"symbols": ["O", "O", "O", "O", "O", "O", "O", "O", "O", "O", "O", "O", "Sc", "Sc", "Sc", "Sc", "La", "La", "La", "La"], "cell": [[5.708, 0.0, 0.0], [0.0, 5.708, 0.0], [0.0, 0.0, 8.126679]], "positions": [[1.174889, 1.684904, 7.70245], [4.028889, 1.169096, 0.424229], [1.679111, 4.538904, 7.70245], [4.533111, 4.023096, 0.424229], [0.555713, 0.16863, 2.03167], [2.298287, 3.02263, 2.03167], [1.174889, 1.684904, 4.487568], [4.028889, 1.169096, 3.639111], [1.679111, 4.538904, 4.487568], [4.533111, 4.023096, 3.639111], [5.152287, -0.16863, 6.095009], [3.409713, 2.68537, 6.095009], [0.0, -0.0, -0.0], [2.854, 2.854, -0.0], [0.0, -0.0, 4.063339], [2.854, 2.854, 4.063339], [2.910232, -0.225683, 2.03167], [-0.056232, 2.628317, 2.03167], [2.797768, 0.225683, 6.095009], [0.056232, 3.079683, 6.095009]]}}, {"material": "Ba₀.₅Sr₀.₅ZrO₃", "is_an_ordered_model_of_an_alloy": true, "strains_along_the_cell_vectors_in_the_plane_percent": [-2.93, -2.93], "principal_strains_in_the_plane_percent": [-2.93, -2.93], "strain_along_the_growth_percent": 2.63, "mean_bonds_A": {"Zr–O": 2.086}, "mean_B_O_B_angles_degrees": {"in the plane": 156.3, "across the plane": 179.9}, "electronic_permittivity_r2scan": 4.4, "share_of_exact_exchange": 0.227, "orbitals_of_the_edges_r2scan": {"valence": {"O 2p": 0.976, "Zr 4p": 0.006, "Ba 5p": 0.011}, "conduction": {"O 2p": 0.027, "Zr 4d": 0.972}}, "gap_eV": {"r²SCAN": 4.092, "HSE06": 5.078, "dielectric-dependent hybrid": 5.625, "that hybrid with spin–orbit coupling": 5.599}, "structure_before_relaxing_A": {"symbols": ["O", "O", "O", "O", "O", "O", "O", "O", "O", "O", "O", "O", "Zr", "Zr", "Zr", "Zr", "Ba", "Sr", "Ba", "Sr"], "cell": [[5.708, 0.0, 0.0], [0.0, 5.708, 0.0], [0.0, 0.0, 8.464441]], "positions": [[1.2843, 1.5697, -0.211626], [4.1383, 1.2843, 0.211626], [1.5697, 4.4237, -0.211626], [4.4237, 4.1383, 0.211626], [0.28538, 0.0, 2.11611], [2.56862, 2.854, 2.11611], [1.5697, 1.2843, 4.443846], [4.4237, 1.5697, 4.020595], [1.2843, 4.1383, 4.443846], [4.1383, 4.4237, 4.020595], [-0.28538, 0.0, 6.348331], [3.13938, 2.854, 6.348331], [0.0, 0.0, 0.0], [2.854, 2.854, 0.0], [0.0, 0.0, 4.23222], [2.854, 2.854, 4.23222], [2.854, 0.0, 2.11611], [0.0, 2.854, 2.11611], [2.854, 0.0, 6.348331], [0.0, 2.854, 6.348331]]}, "structure_after_relaxing_A": {"symbols": ["O", "O", "O", "O", "O", "O", "O", "O", "O", "O", "O", "O", "Zr", "Zr", "Zr", "Zr", "Ba", "Sr", "Ba", "Sr"], "cell": [[5.708, 0.0, 0.0], [0.0, 5.708, 0.0], [0.0, -0.000165, 8.533928]], "positions": [[1.108461, 1.745369, 8.532317], [4.001106, 1.147103, 0.001082], [1.706894, 4.560732, 8.532846], [4.599539, 3.962466, 0.001611], [0.00156, -4.1e-05, 2.133482], [2.851314, 2.853959, 2.133482], [1.706894, 1.14702, 4.268046], [4.599539, 1.745452, 4.265353], [1.108461, 3.962383, 4.268575], [4.001106, 4.560815, 4.265882], [5.70644, -0.000124, 6.400446], [2.856686, 2.853876, 6.400446], [-0.0, -0.0, 0.0], [2.854, 2.854, 0.0], [-0.0, -8.3e-05, 4.266964], [2.854, 2.853917, 4.266964], [2.854118, -4.1e-05, 2.133482], [0.000927, 2.853959, 2.133482], [2.853882, -0.000124, 6.400446], [-0.000927, 2.853876, 6.400446]]}}], "superlattice": {"thicknesses_A": {"Ba₀.₅Sr₀.₅ZrO₃": 23.5, "LaScO₃": 26.4}, "atoms_held": [1, 3, 6, 8, 11, 14, 17, 20, 23, 26, 29, 31, 34, 36, 39, 42, 45, 48, 51, 53, 56, 59, 63, 66, 70, 73, 76, 79, 82, 85, 89, 92, 95, 98, 102, 105, 108, 111, 115, 118], "structure_before_relaxing_A": {"symbols": ["O", "O", "O", "O", "O", "O", "O", "O", "O", "O", "O", "O", "O", "O", "O", "O", "O", "O", "O", "O", "O", "O", "O", "O", "O", "O", "O", "O", "O", "O", "O", "O", "O", "Zr", "Zr", "Zr", "Zr", "Zr", "Zr", "Zr", "Zr", "Zr", "Zr", "Zr", "Ba", "Ba", "Ba", "Sr", "Sr", "Sr", "Ba", "Ba", "Sr", "Sr", "Sr", "O", "O", "O", "O", "O", "O", "O", "O", "O", "O", "O", "O", "O", "O", "O", "O", "O", "O", "O", "O", "O", "O", "O", "O", "O", "O", "O", "O", "O", "O", "O", "O", "O", "O", "O", "O", "O", "O", "O", "Sc", "Sc", "Sc", "Sc", "Sc", "Sc", "Sc", "Sc", "Sc", "Sc", "Sc", "Sc", "Sc", "La", "La", "La", "La", "La", "La", "La", "La", "La", "La", "La", "La", "La"], "cell": [[5.708, 0.0, 0.0], [0.0, 5.708, 0.0], [0.0, -0.000454, 49.880009]], "positions": [[1.108461, 1.74508, 49.878398], [1.108461, 1.745369, 8.532317], [1.108461, 1.745204, 17.066245], [4.001106, 1.146938, 8.53501], [4.001106, 1.146773, 17.068938], [1.706894, 4.560443, 49.878927], [1.706894, 4.560732, 8.532846], [1.706894, 4.560567, 17.066774], [4.599539, 3.962301, 8.535539], [4.599539, 3.962136, 17.069467], [0.00156, 5.707959, 2.133482], [0.00156, 5.707794, 10.66741], [0.00156, 5.707629, 19.201338], [2.851314, 2.853959, 2.133482], [2.851314, 2.853794, 10.66741], [2.851314, 2.853629, 19.201338], [1.706894, 1.14702, 4.268046], [1.706894, 1.146855, 12.801974], [1.706894, 1.14669, 21.335902], [4.599539, 1.745452, 4.265353], [4.599539, 1.745287, 12.799281], [4.599539, 1.745122, 21.333209], [1.108461, 3.962383, 4.268575], [1.108461, 3.962218, 12.802503], [1.108461, 3.962053, 21.336431], [4.001106, 4.560815, 4.265882], [4.001106, 4.56065, 12.79981], [4.001106, 4.560485, 21.333738], [5.70644, 5.707876, 6.400446], [5.70644, 5.707711, 14.934374], [2.856686, 2.853876, 6.400446], [2.856686, 2.853711, 14.934374], [2.856686, 2.853546, 23.468302], [0.0, 0.0, -0.0], [0.0, 5.707835, 8.533928], [0.0, 5.70767, 17.067856], [2.854, 2.853835, 8.533928], [2.854, 2.85367, 17.067856], [0.0, 5.707917, 4.266964], [0.0, 5.707752, 12.800892], [0.0, 5.707587, 21.33482], [2.854, 2.853917, 4.266964], [2.854, 2.853752, 12.800892], [2.854, 2.853587, 21.33482], [2.854118, 5.707959, 2.133482], [2.854118, 5.707794, 10.66741], [2.854118, 5.707629, 19.201338], [0.000927, 2.853959, 2.133482], [0.000927, 2.853794, 10.66741], [0.000927, 2.853629, 19.201338], [2.853882, 5.707876, 6.400446], [2.853882, 5.707711, 14.934374], [5.707073, 2.853876, 6.400446], [5.707073, 2.853711, 14.934374], [5.707073, 2.853546, 23.468302], [1.174889, 1.68445, 25.075743], [1.174889, 1.68445, 33.202422], [1.174889, 1.68445, 41.329101], [4.028889, 1.168642, 25.924201], [4.028889, 1.168642, 34.05088], [4.028889, 1.168642, 42.177559], [4.028889, 1.169096, 0.424229], [1.679111, 4.53845, 25.075743], [1.679111, 4.53845, 33.202422], [1.679111, 4.53845, 41.329101], [4.533111, 4.022642, 25.924201], [4.533111, 4.022642, 34.05088], [4.533111, 4.022642, 42.177559], [4.533111, 4.023096, 0.424229], [0.555713, 0.168176, 27.531642], [0.555713, 0.168176, 35.658321], [0.555713, 0.168176, 43.785], [2.298287, 3.022176, 27.531642], [2.298287, 3.022176, 35.658321], [2.298287, 3.022176, 43.785], [1.174889, 1.68445, 29.98754], [1.174889, 1.68445, 38.114219], [1.174889, 1.68445, 46.240898], [4.028889, 1.168642, 29.139083], [4.028889, 1.168642, 37.265762], [4.028889, 1.168642, 45.392441], [1.679111, 4.53845, 29.98754], [1.679111, 4.53845, 38.114219], [1.679111, 4.53845, 46.240898], [4.533111, 4.022642, 29.139083], [4.533111, 4.022642, 37.265762], [4.533111, 4.022642, 45.392441], [5.152287, 5.538916, 23.468302], [5.152287, 5.538916, 31.594981], [5.152287, 5.538916, 39.72166], [5.152287, 5.538916, 47.848339], [3.409713, 2.684916, 31.594981], [3.409713, 2.684916, 39.72166], [3.409713, 2.684916, 47.848339], [0.0, 5.707546, 25.499972], [0.0, 5.707546, 33.626651], [0.0, 5.707546, 41.75333], [2.854, 2.853546, 25.499972], [2.854, 2.853546, 33.626651], [2.854, 2.853546, 41.75333], [2.854, 2.854, 0.0], [0.0, 5.707546, 29.563311], [0.0, 5.707546, 37.68999], [0.0, 5.707546, 45.816669], [2.854, 2.853546, 29.563311], [2.854, 2.853546, 37.68999], [2.854, 2.853546, 45.816669], [2.910232, 5.481863, 27.531642], [2.910232, 5.481863, 35.658321], [2.910232, 5.481863, 43.785], [5.651768, 2.627863, 27.531642], [5.651768, 2.627863, 35.658321], [5.651768, 2.627863, 43.785], [2.797768, 0.225229, 23.468302], [2.797768, 0.225229, 31.594981], [2.797768, 0.225229, 39.72166], [2.797768, 0.225229, 47.848339], [0.056232, 3.079229, 31.594981], [0.056232, 3.079229, 39.72166], [0.056232, 3.079229, 47.848339]]}, "structure_after_relaxing_A": {"symbols": ["O", "O", "O", "O", "O", "O", "O", "O", "O", "O", "O", "O", "O", "O", "O", "O", "O", "O", "O", "O", "O", "O", "O", "O", "O", "O", "O", "O", "O", "O", "O", "O", "O", "Zr", "Zr", "Zr", "Zr", "Zr", "Zr", "Zr", "Zr", "Zr", "Zr", "Zr", "Ba", "Ba", "Ba", "Sr", "Sr", "Sr", "Ba", "Ba", "Sr", "Sr", "Sr", "O", "O", "O", "O", "O", "O", "O", "O", "O", "O", "O", "O", "O", "O", "O", "O", "O", "O", "O", "O", "O", "O", "O", "O", "O", "O", "O", "O", "O", "O", "O", "O", "O", "O", "O", "O", "O", "O", "O", "Sc", "Sc", "Sc", "Sc", "Sc", "Sc", "Sc", "Sc", "Sc", "Sc", "Sc", "Sc", "Sc", "La", "La", "La", "La", "La", "La", "La", "La", "La", "La", "La", "La", "La"], "cell": [[5.708, 0.0, 0.0], [0.0, 5.708, 0.0], [0.0, -0.000454, 49.880009]], "positions": [[1.215055, 1.654127, 49.52405], [1.108461, 1.745369, 8.532317], [1.101308, 1.746589, 17.048777], [4.001106, 1.146938, 8.53501], [4.006329, 1.16254, 17.117632], [1.689363, 4.540948, 49.500937], [1.706894, 4.560732, 8.532846], [1.708343, 4.572158, 17.044884], [4.599539, 3.962301, 8.535539], [4.585124, 3.971191, 17.073501], [0.147313, 5.774796, 2.140535], [0.00156, 5.707794, 10.66741], [0.053827, 5.618, 19.210287], [2.621634, 2.863751, 2.146095], [2.851314, 2.853794, 10.66741], [2.713627, 2.877811, 19.210426], [1.708766, 1.127655, 4.323899], [1.706894, 1.146855, 12.801974], [1.722144, 1.119002, 21.584666], [4.567874, 1.71632, 4.217037], [4.599539, 1.745287, 12.799281], [4.608478, 1.768909, 21.081523], [1.086977, 3.952384, 4.363765], [1.108461, 3.962218, 12.802503], [1.10374, 3.97951, 21.452544], [4.019185, 4.531842, 4.188227], [4.001106, 4.56065, 12.79981], [3.896316, 4.648198, 21.392061], [5.672229, 5.73279, 6.405123], [5.70644, 5.707711, 14.934374], [2.901049, 2.85559, 6.403423], [2.856686, 2.853711, 14.934374], [3.18541, 2.6779, 23.404338], [-0.026779, 0.016409, 0.044468], [0.0, 5.707835, 8.533928], [-0.000589, 5.710301, 17.070635], [2.854, 2.853835, 8.533928], [2.842857, 2.863138, 17.07177], [0.006538, 5.702944, 4.285558], [0.0, 5.707752, 12.800892], [-0.030047, 5.724511, 21.357547], [2.827905, 2.84572, 4.244806], [2.854, 2.853752, 12.800892], [2.871691, 2.873807, 21.360319], [2.856967, 5.691241, 2.115325], [2.854118, 5.707794, 10.66741], [2.842141, 5.739811, 19.230004], [0.022025, 2.828943, 2.207297], [0.000927, 2.853794, 10.66741], [0.037324, 2.905919, 19.151968], [2.859885, 5.691288, 6.396663], [2.853882, 5.707711, 14.934374], [5.6786, 2.829671, 6.412019], [5.707073, 2.853711, 14.934374], [5.702877, 2.897179, 23.496397], [1.1841, 1.672454, 25.227685], [1.174889, 1.68445, 33.202422], [1.178376, 1.685564, 41.327668], [4.020062, 1.117296, 25.812497], [4.028889, 1.168642, 34.05088], [4.035328, 1.175455, 42.183212], [4.00489, 1.135104, 0.116991], [1.774418, 4.582287, 25.12072], [1.679111, 4.53845, 33.202422], [1.679132, 4.539608, 41.329589], [4.565923, 3.990556, 25.828623], [4.533111, 4.022642, 34.05088], [4.533335, 4.02924, 42.181482], [4.658592, 3.941534, 0.254241], [0.543926, 0.125871, 27.531591], [0.555713, 0.168176, 35.658321], [0.561544, 0.176766, 43.781377], [2.328762, 3.02799, 27.526798], [2.298287, 3.022176, 35.658321], [2.299754, 3.024609, 43.781567], [1.186709, 1.675019, 29.973658], [1.174889, 1.68445, 38.114219], [1.179, 1.686407, 46.251238], [4.038284, 1.161786, 29.11146], [4.028889, 1.168642, 37.265762], [4.030133, 1.165836, 45.419333], [1.687536, 4.52907, 29.989345], [1.679111, 4.53845, 38.114219], [1.692333, 4.553383, 46.221049], [4.548233, 4.009154, 29.122094], [4.533111, 4.022642, 37.265762], [4.543412, 4.025852, 45.392973], [5.350197, 5.746637, 23.413882], [5.153561, 5.534527, 31.590803], [5.152287, 5.538916, 39.72166], [5.216913, 5.541137, 47.845313], [3.417351, 2.678237, 31.591491], [3.409713, 2.684916, 39.72166], [3.376361, 2.739327, 47.832707], [0.063163, 5.675154, 25.498785], [0.0, 5.707546, 33.626651], [0.002624, 5.711212, 41.749218], [2.831842, 2.825519, 25.499096], [2.854, 2.853546, 33.626651], [2.855439, 2.856606, 41.7523], [2.912832, 2.891824, 0.035367], [0.003499, 5.697235, 29.555722], [0.0, 5.707546, 37.68999], [0.022306, 5.703454, 45.799073], [2.871395, 2.849005, 29.557054], [2.854, 2.853546, 37.68999], [2.849544, 2.867651, 45.817166], [2.920334, 5.473777, 27.504225], [2.910232, 5.481863, 35.658321], [2.919077, 5.486122, 43.788339], [5.676208, 2.612713, 27.48977], [5.651768, 2.627863, 35.658321], [5.654156, 2.633361, 43.783997], [2.914244, 0.13641, 23.552246], [2.798301, 0.221072, 31.589841], [2.797768, 0.225229, 39.72166], [2.822887, 0.253258, 47.835398], [0.065913, 3.074585, 31.581653], [0.056232, 3.079229, 39.72166], [0.038643, 3.058914, 47.871934]]}}, "run_times": ["r²SCAN relaxation of a strained layer in the DFT code, 4 runs (20 atoms): 29 to 76 s each on 16 vCPUs (AMD EPYC).", "r²SCAN bands and permittivity of a strained layer in the DFT code, 2 runs (20 atoms): 74 to 125 s each on 16 vCPUs (AMD EPYC, Intel Xeon).", "r²SCAN, HSE06, dielectric-dependent hybrid and spin–orbit levels of a strained layer in the DFT code, 2 runs (20 atoms): 117 to 205 s each on 16 vCPUs (AMD EPYC).", "r²SCAN relaxation of the superlattice (120 atoms): 191 s on 16 vCPUs (AMD EPYC)."]}